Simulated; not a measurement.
{"formula": "NpCl2F", "space_group": "Cm", "property": "effective masses", "method": {"name": "r²SCAN+rVV10 without spin–orbit coupling or phonons, as the bare bands' conductivity masses, averaged over each edge's carriers at 300 K", "program": "The DFT code and BoltzTraP2 26.3.1"}, "notes": ["The layers lie in the bc plane.", "A carrier's mass is the harmonic mean over directions.", "The distance to the next band is the least at one k-point, among the states within 0.1 eV of the edge.", "A density-of-states mass is that of one band with both spins which would hold as many carriers.", "The moments are held in their order, which a real crystal may have lost at 300 K. Another order, even of nearly the same energy, can halve or double a heavy mass.", "Values are capped at 50 mₑ. A heavier mass is only rough, and the interpolation's noise can make it far too light.", "In reality an actinide's 5f bands are much changed by spin–orbit coupling and by correlation, which are left out, so the figures for any edge that is made of them are only a rough guide.", "Coordinates of k are in the reciprocal axes of the conventional cell.", "The remaining notes are on the crystal's structure and ground state.", "A partly filled 5f shell has several states in r²SCAN, and a calculation can end in one that is up to 0.1 eV per atom above the lowest, with another gap and another ranking of the magnetic orders. An order of the 5f electrons can distort a crystal far more here than it really does: in our tests it strained a cubic one by 3.5%.", "The ground state's moments on neptunium are the spins alone, without the orbital moments that spin–orbit coupling brings. The real moments on neptunium, and their order, may be quite different, or they may vanish.", "r²SCAN puts the filled 5f levels of neptunium too high and the empty ones too low, so the real gap may be much wider than r²SCAN's, as it was by 1.5 to 2 eV in our tests of three dioxides.", "With spin–orbit coupling a gap in r²SCAN+rVV10 is usually too narrow, so it needn't be nearer the real one than the gap without.", "r²SCAN+rVV10 can choose the wrong magnetic order, or give one to a crystal that really has none."], "caution": "Some of these results are doubtful; see the notes after them.", "values": {"electron_mass_mₑ": "over 50", "electron_masses_by_direction_mₑ": {"at 2° from a": 49, "along b": "over 50", "at 2° from the normal to the ab plane": "over 50"}, "electron_mass_within_layers_mₑ": "over 50", "electron_density_of_states_mass_mₑ": 11, "effective_density_of_conduction_states_at_300_K_per_cm3": 9.5e+20, "conduction_bottom_at": "zone-boundary point k = (1, 0, −0.5)", "distance_to_the_next_conduction_band_of_its_spin_eV": 0.03, "distance_to_the_conduction_bottom_of_the_other_spin_eV": 0.79, "hole_mass_mₑ": "over 50", "hole_masses_by_direction_mₑ": {"along b": 32, "at 10° from [10−1]": "over 50", "at 15° from [101]": "over 50"}, "hole_mass_within_layers_mₑ": "over 50", "hole_density_of_states_mass_mₑ": 16, "effective_density_of_valence_states_at_300_K_per_cm3": 1.6e+21, "valence_top_at": "near k = (0, 0.44, 0)", "distance_to_the_next_valence_band_of_its_spin_eV": 0.0, "distance_to_the_valence_top_of_the_other_spin_eV": 2.48}, "structure": {"cell": {"a": 12.883, "b": 4.112, "c": 14.155, "beta": 98.75}, "sites": [["Np", "2a", 0, 0, 0], ["Np", "2a", 0.0327, 0, 0.5038], ["Np", "2a", 0.4967, 0, 0.2505], ["Np", "2a", 0.5341, 0, 0.755], ["Cl", "2a", 0.1377, 0, 0.1842], ["Cl", "2a", 0.1703, 0, 0.6924], ["Cl", "2a", 0.3752, 0, 0.8871], ["Cl", "2a", 0.3825, 0, 0.4129], ["Cl", "2a", 0.6508, 0, 0.9491], ["Cl", "2a", 0.657, 0, 0.4252], ["Cl", "2a", 0.8616, 0, 0.1497], ["Cl", "2a", 0.8942, 0, 0.6487], ["F", "2a", 0.0066, 0, 0.3348], ["F", "2a", 0.0246, 0, 0.8372], ["F", "2a", 0.4966, 0, 0.0827], ["F", "2a", 0.5367, 0, 0.5881]], "relaxed_in": "r²SCAN+rVV10", "starting_structure": "a calculated one from the Alexandria database"}, "ground_state": {"method": "r²SCAN+rVV10", "program": "dft", "energy_above_hull_meV_per_atom": 44, "magnetic_order": "ferromagnetic", "kind_of_order_is_decided_in_this_method": false}, "notes_on_the_results": {"notes": ["Electrons, whose edge lies at the zone-boundary point k = (1, 0, −0.5): 49.3 mₑ at 2° from a, 60 along b and 220 at 2° from the normal to the ab plane, with a harmonic mean of 72. Within the layers the mass runs from 60 mₑ along b to 190 along c, with a harmonic mean of 92. Their density-of-states mass, that of one band with both spins which would hold as many carriers as all their valleys do, is 11.3 mₑ. At the edge's own wavevector, the next band of its spin lies 0.06 eV higher. Among the states within 0.1 eV of the edge, that vertical distance falls to about 0.03 eV. The other spin's edge lies about 0.79 eV higher.", "Holes, whose edge lies at a point near k = (0, 0.44, 0): 32.5 mₑ along b, 130 at 10° from [10−1] and 170 at 15° from [101], with a harmonic mean of 68. Within the layers the mass runs from 32.5 mₑ along b to 140 along c, with a harmonic mean of 53, or 39.4 with the heavier counted as 50. Their density-of-states mass, that of one band with both spins which would hold as many carriers as all their valleys do, is 15.9 mₑ. At the edge's own wavevector, the next band of its spin lies 0.06 eV lower. Among the states within 0.1 eV of the edge, that vertical distance falls to zero. The other spin's edge lies about 2.48 eV lower.", "HSE06 puts the conduction bottom at zone-boundary point k = (1, 0, 0), so the electrons' masses may differ from these.", "HSE06 puts the valence top at Γ, so the holes' masses may differ from these.", "The gap of these bands, 1.85 eV, is well under HSE06's, 3.55, so their edges may be other states than the real ones, or have other shapes.", "The remaining notes are on the crystal's structure and ground state.", "The crystal's relaxation began in space group R3m with 4 atoms in the primitive cell, and didn't keep that symmetry.", "The magnetic order is undecided, since an order that lay near or below parallel spins in rougher runs has no final run on this structure."], "on_the_method": {"known_error": "We have no test on magnets or on bands as narrow as its electrons' and holes', whose masses depend strongly on the functional, and whose real carriers often hop as small polarons."}}, "run_times": {"this_property": ["r²SCAN+rVV10 single point with band energies, 5 runs (16 atoms, 108 k-points, spin-polarised): from 4.3 min (bands at 48 k-points) to 9.2 min (bands at 320 k-points) on 16 vCPUs (Intel Xeon), summing to 28 min.", "BoltzTraP2, band interpolation and Boltzmann transport (16 atoms, 28 bands, 53 irreducible k-points): 7 s on 4 vCPUs (AMD EPYC).", "Together these used 7.6 vCPU-hours."]}}